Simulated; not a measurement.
{"formula": "La3BiPN", "space_group": "P2_1/m", "property": "optical response and colour of a metal", "method": {"name": "r²SCAN+rVV10", "program": "dft", "known_error": "In our tests on 21 metals, its reflectance near 633 nm missed the measured one by 4 percentage points in the median, but by 19 to 28 in copper, TiN and AuAl₂, and in an earlier test by 38 in VN."}, "notes": ["The spectrum is that of independent particles, without local fields or spin–orbit coupling. The free electrons' damping isn't calculated, but taken as 0.1 eV. The transitions between bands are smeared by 0.1 eV, and their lifetimes, which would smooth peaks and dips, are left out.", "A reflectance is a flat surface's at normal incidence, and the colour is that of its mirror reflection in daylight. They and ε are means over polarisations. The film is free-standing and has that mean ε, and the sunlight is AM1.5G. The sphere is far smaller than the wavelength, and a value for a range is a mean over photon energy.", "r²SCAN+rVV10 misplaces the f levels of La, so the transitions from or to them are unreliable."], "caution": "The crystal's structure or ground state is in some doubt; see the notes after the results.", "values": {"unscreened_plasma_energy_of_free_electrons_eV": null, "polarisation_of_plasmon_and_onset": "none, as they are those of the mean ε", "lowest_plasmon_eV": null, "interband_onset_eV": null, "reflectance_percent": {"450 nm": 34, "550 nm": 35, "633 nm": 35, "650 nm": 35}, "permittivity_at_633_nm": {"ε1": 9.9, "ε2": 8.1}, "interband_ε2": {"0.5 eV": 3.1, "0.75 eV": 2.7, "1 eV": 3.3, "1.25 eV": 4.0, "1.5 eV": 6.4, "2 eV": 8.1, "3 eV": 9.1, "5 eV": 7.0}, "colour_CIELAB": {"L*": 66, "a*": 0, "b*": 1, "C*": 1}, "sunlight_absorbed_by_an_opaque_piece_percent": 66, "daylight_through_a_10_nm_film_percent": 42, "width_of_hyperbolic_range_eV": 0.0, "absorption_of_a_small_sphere_in_water_um2_per_um3": {"400 to 700 nm": 11, "700 to 1350 nm": 2.8}, "mean_interband_ε2_from_800_to_2500_nm": 3.8}, "structure": {"cell": {"a": 9.009, "b": 4.375, "c": 9.627, "beta": 104.38}, "sites": [["La", "2e", 0.059, 0.25, 0.3364], ["La", "2e", 0.3349, 0.25, 0.9742], ["La", "2e", 0.6038, 0.25, 0.3409], ["Bi", "2e", 0.6978, 0.25, 0.7343], ["P", "2e", 0.159, 0.25, 0.6423], ["N", "2e", 0.5893, 0.25, 0.1055]], "relaxed_in": "r²SCAN+rVV10", "starting_structure": "a calculated one from the Alexandria database"}, "ground_state": {"method": "r²SCAN+rVV10", "program": "dft", "energy_above_hull_meV_per_atom": 110, "magnetic_order": "none"}, "notes_on_the_results": {"notes": ["In this method it is a semimetal, whose few free carriers depend on how the Fermi level is smeared. Their plasma energy comes out about 0.5 eV (0.8 along b, 0.3 along a and 0.1 perpendicular to the ab plane), which is too rough to count as a value, and the plasmon gets none either.", "Up to 8 eV, the mean ε₂ of the transitions between bands has a local peak of 10 at 3.9 eV. It is already over 1 at 0.3 eV, the lowest energy that is looked at, so no onset is given.", "At 633 nm, depending on the polarisation, the reflectance runs from 32 to 40%, a contrast of 8 points.", "The absorption of a small sphere of it in water has no strong, clear peak between 0.5 and 5 eV, but rises to 59 μm² per μm³ by 5 eV. The sphere's plasmon needs ε₁ near −3.5 and a small ε₂.", "From 4.53 eV to 6.94 eV, ε₁ is negative for one polarisation and positive for another, and that is the widest of several such stretches. But to count as hyperbolic it has to be larger in size than ε₂ in both, and no such range is 0.05 eV wide. Within that stretch it comes nearest at 6.32 eV, where ε is −1.2 + 5.6i along a and 0.73 + 5.3i perpendicular to the ab plane.", "The remaining notes are on the crystal's structure and ground state.", "The ground state's bands, in r²SCAN+rVV10, touch or overlap only slightly, and that functional can close a real gap."]}, "run_times": {"this_property": ["r²SCAN+rVV10 single point with independent-particle optics (12 atoms, 168 k-points, 84-point k-mesh for the optics, 230 bands, k·p interpolation between the k-points): 56 s on 16 vCPUs (AMD EPYC)."]}}